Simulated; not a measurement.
{"reaction": "[Zn(H₂O)₆]²⁺ + C₄H₁₃N₃ ⇌ [Zn(C₄H₁₃N₃)(H₂O)₃]²⁺ + 3 H₂O", "what": "Binding of C₄H₁₃N₃, to give Zn(II) with 1 × diethylenetriamine, at a net charge of +2", "ligand": {"name": "diethylenetriamine", "as_a_neutral_molecule": "C₄H₁₃N₃", "SMILES_without_its_movable_protons,_and_with_its_donors_numbered": "[NH2:1]CC[NH:2]CC[NH2:3]"}, "about": "An equilibrium in water at 25 °C and infinite dilution, of the sort that decides what wet etches, cleans and polishes dissolve and keep in solution. A complex here has one central atom, and is given in its lowest form found, with whatever number of bound waters that has. Ions and ligands are crossed to fill series, so many of these species would really precipitate, polymerise or react further, or form too slowly to be seen, and none of that is considered.", "series": ["Binding of C₄H₁₃N₃, to give M(II) with 1 × diethylenetriamine, at a net charge of +2", "Binding of L, with a charge of 0, to give Zn(II) with 1 × L, at a net charge of +2", "Binding of C₄H₁₃N₃, to give Zn(II) with n × diethylenetriamine, at a net charge of +2"], "method": {"solvent": "There are two models of the water, both inside a continuum. The fuller one gives each solute 12 explicit outer waters, beyond any that are bound to its centre. The other has no outer waters. The continuum has no hydrogen bonds, and hydrates small or highly charged ions too weakly, so without outer waters a reaction that neutralises charge is often too favourable by many powers of ten.", "structures": "The learned potential OrbMol-v2, with a cheap continuum and corrections from DFT, searched the number of bound waters, the donors, the protons' places, the shape and the conformation. The lowest forms were then relaxed in B3LYP-D4 by PySCF, in C-PCM water with SMD's radii, with def2-SVP on H to F, def2-TZVP on heavier atoms (less the main groups' f functions), and diffuse functions on N, chalcogens and halogens. They were ranked by their free energy in ωB97M-V, the main method, less 8 kJ/mol for each bound water, which is our estimate of its gain from outer waters. The lowest was given outer waters, as were any close second and any likely form with one or two more bound waters, which may last only among outer ones. The lowest of those was then taken, by that method and the potential's vibrations, or by DFT's own where those were in doubt. It's used in every method. The model with no outer waters uses the form from which that cluster was begun, which needn't be its own lowest. Except under its clusters, a species is described below as it is with no outer waters.", "outer_waters": "The learned potential searched about 250 arrangements of the outer waters on that form, and B3LYP-D4 relaxed the whole of the likeliest cluster in which the solute keeps its protons and ligands. Its vibrations are from one-sided differences of DFT's forces, less the potential's estimate of their anharmonic error. A solute X has the chemical potential of X(H₂O)₁₂, less that of (H₂O)₁₂ at a twelfth of the liquid's concentration. One minimum so stands for the liquid's many arrangements. Bound waters may come off as it relaxes, which leaves more than 12 outer ones, and those further ones are subtracted at water's own chemical potential. The solute's conformation isn't searched again among the waters, so it may keep an inner hydrogen bond that they would really open. A free ligand, or an ion with only water's ligands, usually has the mean of two or three independent searches. Any CCSD(T) value with outer waters is ωB97M-V's, plus what CCSD(T) changes in the reaction without them, in which each proton is for this counted as H₃O⁺ less H₂O. There is none if a species has another form among the waters.", "free_energies": "All methods share the terms for nuclear motion: a rigid rotor with B3LYP-D4's unscaled harmonic vibrations, from differences of its forces, with Grimme's free-rotor entropy for modes under about 100 cm⁻¹. Small imaginary wavenumbers, which waters' nearly free turns often give, count as real. The terms include the spin's multiplicity and the symmetry number, which for a complex and its clusters is that of its donors on the nearest ideal polyhedron, halved if it's chiral and its ligand isn't. A linear complex has the whole molecule's, if that is larger. Other forms, conformers and orbital degeneracy aren't counted. Solutes are at 1 mol/L, and water is the pure liquid.", "energies": "Final energies are single points by PySCF, in the def2-TZVPD basis with density fitting, in SMD's continuum of water at 25 °C, with SMD18's radii for Br and I and at least 2 Å for each metal. Elements past Kr have def2's scalar-relativistic core potentials, and there is no other relativity, no spin–orbit coupling and no counterpoise correction. The second continuum is C-PCM, with 1.2 times the van der Waals radii (1.32 Å for H, and at least 2.4 Å for metals) and no surface tensions. The values in a vacuum are on the same structures. There most ions with two or more negative charges don't bind their last electrons, which only the basis holds in. CCSD(T) is a composite estimate of its basis limit in a vacuum, with ωB97M-V's solvation energy added: Hartree–Fock in quadruple zeta, MP2's correlation extrapolated from triple and quadruple zeta (both by PySCF), and Psi4's DLPNO-CCSD(T) less its local MP2 in triple zeta, with its normal cut-offs, but for a tight one on pairs and looser ones on triples. The bases are jun-cc-pV(n+d)Z for H, B to F and Al to Cl, cc-pwCVnZ for the d block, and aug-cc-pwCVnZ less its highest diffuse shell for the heavier p block, with core potentials from Cu on. The d block's outer cores and the heavier p block's d shells are correlated, and other cores are frozen. On 14 small reactions of ours, the local approximation was 0.014 eV (0.6% of their mean size) from canonical CCSD(T) on average, and at most 0.04 eV (3%), and bound every complex a little too weakly.", "water": "With outer waters, a water molecule's chemical potential is the step from (H₂O)₁₂ to (H₂O)₁₃, by the means of about 16 searches of each. Without them, it's that of one molecule in the continuum, at 55.34 mol/L.", "properties": "Charges, spins and Wiberg's bond orders are of ωB97M-V's orbitals in SMD, in intrinsic atomic orbitals that are built on the free atoms' Hartree–Fock orbitals. The frontier levels are that calculation's too, where the lowest empty one is often a diffuse state, and the dipole is about the centre of mass.", "tests": "Of 464 species that were searched again with twice the starts, 13 came out over 14 kJ/mol lower with outer waters, which is 2.5 powers of ten in a constant, and 13 as much higher. The largest fall was 25 kJ/mol. Of 925 searches of outer waters on ions that had several, 1 ended over 25 kJ/mol above their middle one, or the lower of two. Such a stray is left out, but wouldn't be noticed in a complex with a ligand, which nearly always has only one. In 189 reactions with no outer waters, ωB97M-V/def2-QZVPPD was 2.9 kJ/mol from the main method on average (4.2% of their free energies' mean size). In 189 reactions with no outer waters, ωB97M-V by Psi4 was 0.9 kJ/mol from the main method on average (1.3% of their free energies' mean size).", "runs": "The runs below include those on rival forms, whose warnings needn't apply to the forms that are used."}, "results": [{"model": "with 12 outer waters", "equation": "[Zn(H₂O)₆]²⁺ + C₄H₁₃N₃ ⇌ [Zn(C₄H₁₃N₃)(H₂O)₃]²⁺ + 3 H₂O", "known_error": "Against 553 binding constants that were measured, or follow from measured constants, ωB97M-V's values with 12 outer waters were 2.5 powers of ten off on average (50% of their mean size), with a mean error of +1.8. The other methods' average misses were: PBE0-D3(BJ) 3.3, r²SCAN-D4 2.9, CCSD(T) 2.5 (on 131). Between like-charged cases that differ only in the ion or the ligand, the 2741 changes were off by 67% of their measured mean size, and 92% of the 1754 of a power of ten or more had the right sign. Within one oxidation state, the 2708 changes were off by 67% of their measured mean size, and 92% of the 1736 of a power of ten or more had the right sign. The check of ωB97M-V, whose marks were 2 powers of ten, 50% and 85%, was missed. For the 80 with a ligand that we class, like this one, as binding by three or more donors, the mean error was +6.2, with a standard deviation of 4.0. For the 78 with this case's charges, the mean error was +2.4, with a standard deviation of 1.8. For the 45 with this ion, the mean error was +2.7, with a standard deviation of 2.1. For the 3 with this ligand, the mean error was +4.5.", "scatter": "Independent searches of one solute's outer waters scatter by about 6 kJ/mol, which here is a standard deviation of about 1.3 in the value.", "log₁₀ K of binding": {"ωB97M-V": 12.7, "PBE0-D3(BJ)": 14.2, "r²SCAN-D4": 10.5, "CCSD(T)": 13.7}, "agreement": "The 4 methods agree in sign, and span 3.7, or 29% of ωB97M-V's value. They share the structures and the model of the water, whose errors aren't in that spread."}, {"model": "with no outer waters", "equation": "[Zn(H₂O)₆]²⁺ + C₄H₁₃N₃ ⇌ [Zn(C₄H₁₃N₃)(H₂O)₃]²⁺ + 3 H₂O", "known_error": "Against 553 binding constants that were measured, or follow from measured constants, ωB97M-V's values with no outer waters were 9.3 powers of ten off on average (185% of their mean size), with a mean error of +9.3. The other methods' average misses were: PBE0-D3(BJ) 10.0, r²SCAN-D4 10.1, LC-ωPBE-D3(BJ) 10.4, CCSD(T) 9.1 (on 188). Between like-charged cases that differ only in the ion or the ligand, the 2741 changes were off by 121% of their measured mean size, and 93% of the 1754 of a power of ten or more had the right sign. Within one oxidation state, the 2708 changes were off by 120% of their measured mean size, and 93% of the 1736 of a power of ten or more had the right sign. The check of ωB97M-V, whose marks were 2 powers of ten, 50% and 85%, was missed. For the 80 with a ligand that we class, like this one, as binding by three or more donors, the mean error was +16.8, with a standard deviation of 9.9. For the 78 with this case's charges, the mean error was +4.3, with a standard deviation of 3.5. For the 45 with this ion, the mean error was +8.0, with a standard deviation of 5.3. For the 3 with this ligand, the mean error was +10.7.", "log₁₀ K of binding": {"ωB97M-V": 17.6, "PBE0-D3(BJ)": 19.4, "r²SCAN-D4": 17.1, "LC-ωPBE-D3(BJ)": 21.5, "CCSD(T)": 18.7}, "agreement": "The 5 methods agree in sign, and span 4.4, or 25% of ωB97M-V's value. They share the structures and the model of the water, whose errors aren't in that spread.", "in_another_continuum": {"ωB97M-V in C-PCM": 20.3}}], "free_energy's_parts_kJ_per_mol": {"ωB97M-V energy in a vacuum": -142.6, "ωB97M-V SMD solvation": 60.2, "B3LYP-D4 nuclear motion, with spin and symmetry": -18.3, "total with no outer waters": -100.7, "ωB97M-V change to the model with outer waters": 28.1, "total with 12 outer waters": -72.5}, "species": [{"species": "[Zn(H₂O)₆]²⁺", "spin": "singlet", "coordination_number": 6, "shape": "octahedral", "bonds_to_the_centre": [{"donor": "H₂O", "B3LYP-D4_lengths_Å": [2.12, 2.12, 2.121, 2.125, 2.128, 2.128], "ωB97M-V_bond_orders": [0.11, 0.11, 0.11, 0.11, 0.11, 0.11]}], "ωB97M-V_charges_e": {"Zn": 1.58, "H₂O, on average": 0.07}, "most_positive_proton": {"on": "O", "ωB97M-V_charge_e": 0.436, "B3LYP-D4_bond_length_Å": 0.971}, "ωB97M-V_levels_eV": {"highest filled": -12.048, "lowest empty": 0.319}, "ωB97M-V_dipole_D": 6.14, "ωB97M-V_SMD_solvation_energy_kJ_per_mol": -912.2, "CCSD_T1_diagnostic": 0.0096, "B3LYP-D4_zero_point_energy_kJ_per_mol": 382.4, "B3LYP-D4_symmetric_stretch_of_the_bonds_to_the_centre_cm⁻¹": 347, "symmetry_number": 24, "searched": {"relaxations by the learned potential": 264, "constitutions ranked by DFT": 9, "forms that DFT began to relax": 6}, "other_forms": [{"form": "[Zn(H₂O)₅]²⁺", "spin": "singlet", "shape": "trigonal bipyramidal", "donors": {"H₂O": 5}, "free_energy_above_it_with_no_outer_waters_kJ_per_mol": {"ωB97M-V": 15.4, "PBE0-D3(BJ)": 12.4, "r²SCAN-D4": 18.5, "LC-ωPBE-D3(BJ)": 10.0}}], "its_clusters_with_outer_waters": [{"hydrogen_bonds_given_to_the_outer_waters": 12, "hydrogen_bonds_taken_from_them": 5, "ωB97M-V_charge_on_them_e": 0.56, "B3LYP-D4_bonds_to_the_centre_Å": {"H₂O": [2.102, 2.126, 2.15, 2.161, 2.169, 2.171]}, "ωB97M-V_chemical_potential_less_that_with_no_outer_waters_kJ_per_mol": -14.2}, {"hydrogen_bonds_given_to_the_outer_waters": 12, "hydrogen_bonds_taken_from_them": 5, "ωB97M-V_charge_on_them_e": 0.54, "B3LYP-D4_bonds_to_the_centre_Å": {"H₂O": [2.125, 2.137, 2.139, 2.141, 2.162, 2.184]}, "ωB97M-V_chemical_potential_less_that_with_no_outer_waters_kJ_per_mol": -15.3}, {"hydrogen_bonds_given_to_the_outer_waters": 11, "hydrogen_bonds_taken_from_them": 4, "ωB97M-V_charge_on_them_e": 0.56, "B3LYP-D4_bonds_to_the_centre_Å": {"H₂O": [2.119, 2.123, 2.126, 2.138, 2.162, 2.198]}, "ωB97M-V_chemical_potential_less_that_with_no_outer_waters_kJ_per_mol": -17.9}]}, {"species": "C₄H₁₃N₃", "spin": "singlet", "most_positive_proton": {"on": "N", "ωB97M-V_charge_e": 0.298, "B3LYP-D4_bond_length_Å": 1.021}, "ωB97M-V_most_negative_donor's_charge_e": -0.73, "ωB97M-V_levels_eV": {"highest filled": -8.738, "lowest empty": 1.395}, "ωB97M-V_dipole_D": 3.0, "ωB97M-V_SMD_solvation_energy_kJ_per_mol": -45.1, "CCSD_T1_diagnostic": 0.0092, "B3LYP-D4_zero_point_energy_kJ_per_mol": 483.0, "symmetry_number": 1, "searched": {"relaxations by the learned potential": 176, "constitutions ranked by DFT": 1, "forms that DFT began to relax": 5}, "its_clusters_with_outer_waters": [{"hydrogen_bonds_given_to_the_outer_waters": 1, "hydrogen_bonds_taken_from_them": 3, "ωB97M-V_charge_on_them_e": -0.32, "ωB97M-V_chemical_potential_less_that_with_no_outer_waters_kJ_per_mol": 2.6}, {"hydrogen_bonds_given_to_the_outer_waters": 0, "hydrogen_bonds_taken_from_them": 3, "ωB97M-V_charge_on_them_e": -0.36, "ωB97M-V_chemical_potential_less_that_with_no_outer_waters_kJ_per_mol": -0.1}, {"hydrogen_bonds_given_to_the_outer_waters": 1, "hydrogen_bonds_taken_from_them": 3, "ωB97M-V_charge_on_them_e": -0.36, "ωB97M-V_chemical_potential_less_that_with_no_outer_waters_kJ_per_mol": -2.3}]}, {"species": "[Zn(C₄H₁₃N₃)(H₂O)₃]²⁺", "spin": "singlet", "coordination_number": 6, "shape": "octahedral", "opposite_each_other": ["H₂O and H₂O", "H₂O and amine N (like atom 2) of C₄H₁₃N₃", "amine N (like atom 1) of C₄H₁₃N₃ and amine N (like atom 1) of C₄H₁₃N₃"], "bonds_to_the_centre": [{"donor": "amine N (like atom 1) of C₄H₁₃N₃", "B3LYP-D4_lengths_Å": [2.13, 2.132], "ωB97M-V_bond_orders": [0.16, 0.17]}, {"donor": "amine N (like atom 2) of C₄H₁₃N₃", "B3LYP-D4_lengths_Å": [2.159], "ωB97M-V_bond_orders": [0.12]}, {"donor": "H₂O", "B3LYP-D4_lengths_Å": [2.165, 2.204, 2.302], "ωB97M-V_bond_orders": [0.1, 0.09, 0.07]}], "ωB97M-V_charges_e": {"Zn": 1.52, "C₄H₁₃N₃": 0.31, "H₂O, on average": 0.06}, "most_positive_proton": {"on": "O", "ωB97M-V_charge_e": 0.432, "B3LYP-D4_bond_length_Å": 0.971}, "ωB97M-V_levels_eV": {"highest filled": -9.64, "lowest empty": 0.405}, "ωB97M-V_dipole_D": 6.65, "ωB97M-V_SMD_solvation_energy_kJ_per_mol": -804.6, "CCSD_T1_diagnostic": 0.0097, "B3LYP-D4_zero_point_energy_kJ_per_mol": 691.2, "symmetry_number": 2, "searched": {"relaxations by the learned potential": 220, "constitutions ranked by DFT": 32, "forms that DFT began to relax": 9}, "other_forms": [{"form": "[Zn(C₄H₁₃N₃)(H₂O)₂]²⁺", "spin": "singlet", "shape": "trigonal bipyramidal", "donors": {"amine N (like atom 1) of C₄H₁₃N₃": 2, "amine N (like atom 2) of C₄H₁₃N₃": 1, "H₂O": 2}, "free_energy_above_it_with_no_outer_waters_kJ_per_mol": {"ωB97M-V": -10.1, "PBE0-D3(BJ)": -13.9, "r²SCAN-D4": -9.1, "LC-ωPBE-D3(BJ)": -16.8}}, {"form": "[Zn(C₄H₁₃N₃)(H₂O)]²⁺", "spin": "singlet", "shape": "tetrahedral", "donors": {"amine N (like atom 1) of C₄H₁₃N₃": 2, "amine N (like atom 2) of C₄H₁₃N₃": 1, "H₂O": 1}, "free_energy_above_it_with_no_outer_waters_kJ_per_mol": {"ωB97M-V": 4.2, "PBE0-D3(BJ)": -1.4, "r²SCAN-D4": 8.4, "LC-ωPBE-D3(BJ)": -7.4}}], "B3LYP-D4_harmonic_wavenumbers_cm⁻¹": "71 76 84 88 96 106 115 119 125 152 169 184 196 224 229 245 249 296 300 359 362 389 410 418 420 487 497 520 531 542 594 601 836 877 893 909 917 989 999 1032 1048 1063 1074 1114 1139 1153 1248 1270 1304 1313 1332 1354 1383 1402 1411 1454 1457 1463 1479 1490 1582 1584 1585 1588 1589 3038 3039 3059 3060 3099 3100 3117 3118 3489 3489 3491 3559 3562 3747 3751 3762 3822 3828 3840", "B3LYP-D4_atoms_Å": "Zn 0.000 0.000 0.000; N -1.036 -1.685 -0.797; C -0.307 -2.149 -2.003; C 0.320 -0.967 -2.742; N 1.168 -0.226 -1.802; C 1.610 1.125 -2.164; C 2.149 1.812 -0.908; N 1.136 1.794 0.174; H -1.144 -2.452 -0.131; H -1.983 -1.392 -1.048; H -0.968 -2.709 -2.682; H 0.488 -2.833 -1.670; H -0.463 -0.287 -3.112; H 0.884 -1.333 -3.618; H 1.987 -0.795 -1.571; H 2.388 1.117 -2.946; H 0.743 1.676 -2.560; H 3.034 1.266 -0.547; H 2.464 2.839 -1.149; H 1.585 1.920 1.082; H 0.486 2.576 0.065; O -1.222 0.321 1.758; O -1.580 1.333 -1.014; O 1.366 -1.238 1.209; H -1.839 -0.404 1.952; H -0.709 0.439 2.574; H -2.353 1.462 -0.443; H -1.942 0.993 -1.848; H 1.982 -0.736 1.767; H 0.921 -1.851 1.816", "forms_compared_with_outer_waters": {"about": "Each is from its own search, and as DFT left it. Their free energies are by ωB97M-V and the learned potential's vibrations, and are unsure by about 10 kJ/mol. ", "forms": [{"form": "[Zn(C₄H₁₃N₃)(H₂O)₃]²⁺", "spin": "singlet", "shape": "octahedral", "donors": {"amine N (like atom 1) of C₄H₁₃N₃": 2, "amine N (like atom 2) of C₄H₁₃N₃": 1, "H₂O": 3}, "free_energy_kJ_per_mol": 0}, {"form": "[Zn(C₄H₁₃N₃)(H₂O)₂]²⁺", "spin": "singlet", "shape": "trigonal bipyramidal", "donors": {"amine N (like atom 1) of C₄H₁₃N₃": 2, "amine N (like atom 2) of C₄H₁₃N₃": 1, "H₂O": 2}, "free_energy_kJ_per_mol": 4}]}, "its_clusters_with_outer_waters": [{"hydrogen_bonds_given_to_the_outer_waters": 8, "hydrogen_bonds_taken_from_them": 2, "ωB97M-V_charge_on_them_e": 0.37, "B3LYP-D4_bonds_to_the_centre_Å": {"amine N (like atom 1) of C₄H₁₃N₃": [2.132, 2.137], "amine N (like atom 2) of C₄H₁₃N₃": [2.173], "H₂O": [2.142, 2.212, 2.276]}, "ωB97M-V_chemical_potential_less_that_with_no_outer_waters_kJ_per_mol": -14.7}], "the_first_cluster's_B3LYP-D4_atoms_Å": "Zn 0.000 0.000 0.000; N -1.101 -1.674 -0.745; C -0.413 -2.195 -1.950; C 0.304 -1.072 -2.706; N 1.197 -0.382 -1.773; C 1.770 0.911 -2.154; C 2.332 1.580 -0.896; N 1.297 1.685 0.157; H -1.194 -2.411 -0.044; H -2.049 -1.378 -0.981; H -1.116 -2.708 -2.624; H 0.329 -2.936 -1.618; H -0.425 -0.345 -3.095; H 0.842 -1.499 -3.570; H 1.954 -1.019 -1.504; H 2.571 0.812 -2.907; H 0.975 1.531 -2.593; H 3.154 0.965 -0.497; H 2.750 2.566 -1.152; H 1.738 1.757 1.074; H 0.754 2.543 0.041; O -1.169 0.451 1.737; O -1.387 1.352 -1.195; O 1.289 -1.320 1.219; H -1.702 -0.298 2.098; H -0.586 0.730 2.499; H -1.902 1.913 -0.582; H -2.052 0.919 -1.785; H 1.804 -0.861 1.925; H 0.734 -2.016 1.657; O -3.177 0.195 -2.914; H -3.951 0.749 -3.094; H -3.544 -0.680 -2.643; O -2.380 -1.565 3.108; H -3.328 -1.766 3.118; H -2.173 -1.129 3.977; O -0.408 -3.200 2.153; H -0.109 -3.819 2.835; H -1.156 -2.700 2.560; O -0.246 4.373 0.947; H -0.490 5.307 0.856; H -1.100 3.878 0.983; O 2.739 0.037 3.088; H 3.155 0.907 2.849; H 3.356 -0.407 3.689; O 0.348 1.179 3.818; H 0.576 2.130 3.680; H 1.198 0.698 3.682; O -4.137 -2.294 -2.195; H -4.343 -2.391 -1.252; H -3.454 -2.962 -2.364; O -2.425 2.730 0.997; H -3.317 2.897 1.333; H -2.108 1.894 1.421; O 1.180 3.716 3.150; H 0.652 4.022 2.364; H 1.164 4.448 3.784; O 3.603 2.544 2.551; H 3.850 2.760 1.640; H 2.775 3.054 2.728; O -1.585 -0.140 5.272; H -1.177 -0.624 6.005; H -0.852 0.371 4.855; O 3.133 -2.509 -0.447; H 2.511 -2.114 0.209; H 4.009 -2.195 -0.178"}], "run_times": ["a search by a learned potential (OrbMol-v2, with a cheap continuum), with single points by B3LYP-D4 in C-PCM water in PySCF, 3 runs (3 to 22 atoms): 18 to 226 s each on 8 vCPUs (AMD EPYC).", "relaxation of the likeliest forms by B3LYP-D4 in C-PCM water, in PySCF, 3 runs (19 to 33 atoms): 270 to 667 s each on 8 vCPUs (AMD EPYC).", "a search by a learned potential (OrbMol-v2, with a cheap continuum), with single points and forces by B3LYP-D4 in C-PCM water in PySCF (19 atoms): 164 s on 8 vCPUs (AMD EPYC).", "relaxation of the likeliest forms by B3LYP-D4 in C-PCM water, in PySCF (3 atoms): 17 s on 4 vCPUs (AMD EPYC).", "vibrations by B3LYP-D4 in C-PCM water, in PySCF (3 atoms): 5 s on 4 vCPUs (AMD EPYC).", "def2-TZVPD single points in PySCF, in four functionals in SMD water, and in ωB97M-V also in C-PCM and a vacuum, 11 runs (3 to 30 atoms): 11 to 1,221 s each on 4 vCPUs (AMD EPYC, Intel Xeon).", "vibrations by B3LYP-D4 in C-PCM water, in PySCF, 6 runs (16 to 30 atoms): 150 to 909 s each on 16 vCPUs (AMD EPYC).", "a search of outer waters by a learned potential (OrbMol-v2, with a cheap continuum), 8 runs (55 to 66 atoms): 591 to 1,724 s each on 32 vCPUs (AMD EPYC, Intel Xeon).", "relaxation with outer waters by B3LYP-D4 in C-PCM water, in PySCF, 7 runs (55 to 63 atoms): 535 to 1,786 s each on 16 vCPUs (AMD EPYC).", "vibrations with outer waters by B3LYP-D4 in C-PCM water, in PySCF, 15 runs (55 to 66 atoms): 1,530 to 4,699 s each on 32 vCPUs (AMD EPYC, Intel Xeon).", "def2-TZVPD single points in PySCF, in three functionals in SMD water, 6 runs (55 to 56 atoms): 849 to 1,275 s each on 16 vCPUs (AMD EPYC, Intel Xeon).", "a search by a learned potential (OrbMol-v2, with a cheap continuum), with single points and forces by B3LYP-D4 in C-PCM water in PySCF (36 atoms): 882 s on 16 vCPUs (AMD EPYC).", "def2-TZVPD single points in PySCF, in four functionals in SMD water, and in ωB97M-V also in C-PCM and a vacuum (33 atoms): 528 s on 8 vCPUs (AMD EPYC).", "def2-TZVPD single points in PySCF, in three functionals in SMD water, 2 runs (63 to 66 atoms): 1,040 to 1,105 s each on 32 vCPUs (AMD EPYC).", "relaxation with outer waters by B3LYP-D4 in C-PCM water, in PySCF (66 atoms): 1,112 s on 32 vCPUs (Intel Xeon)."]}